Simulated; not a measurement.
{"formula": "Mg3HgO4", "space_group": "Cmmm", "property": "point defect", "of": {"defect": "F on O's site", "site": ["O", "4h", 0.2184, 0, 0.5]}, "method": {"name": "r²SCAN supercell at one k-point, searched from several starting structures in PBEsol, corrected for its size, and set against HSE06's band edges", "program": "VASP 6.6.1, with our DFT code for the band edges and the permittivity, and pydefect 0.10.1 for the correction", "known_error": "Twenty donors' levels were 0.15 eV from measured ones on average, but the seven deeper than 0.1 eV were 0.4 off and the worst 1.4; formation energies were 0.5 eV off for Schottky and Frenkel pairs, nearly all in halides, and a like calculation of neutral oxygen vacancies was 0.8 eV off."}, "notes": ["Charges from +1 to −1 were calculated, in a supercell of 96 atoms whose images lie 10.8 Å apart. There, at one mean-value k-point, away from Γ, VASP relaxed twelve defect structures with PBEsol, and then, with r²SCAN, the best at each charge that the defect held. A relaxation stops, often at its first step in the second functional, once it is predicted to gain under 4 meV more in the first or 8 meV in the second, and that gain is counted. One that runs out of steps may have up to 50 meV left. The size correction (after Kumagai and Oba) uses a static permittivity of 18 to 22 by axis. Of two sites it is on the one that is lowest at a charge of +1, by 0.24 eV in PBEsol. Its other charges were started only there, and on another site its levels may differ.", "Only the nearest neighbours are listed, so longer bonds may be left out.", "The remaining notes are on the crystal's structure and ground state.", "The gap in r²SCAN is typically 20 to 30% too narrow, by our tests."], "caution": "Some of these results are doubtful; see the notes after them.", "structure": {"cell": {"a": 6.297, "b": 8.805, "c": 3.1}, "sites": [["Mg", "2a", 0, 0, 0], ["Mg", "4f", 0.25, 0.25, 0.5], ["Hg", "2b", 0.5, 0, 0], ["O", "4h", 0.2184, 0, 0.5], ["O", "4i", 0, 0.2371, 0]], "relaxed_in": "r²SCAN", "starting_structure": "a guess, made by putting other elements into a known structure and scaling its cell"}, "values": {"host_band_gap_eV": 2.15, "stable_charges": [1, 0], "transition_levels": [{"charges": "+1/0", "above_valence_band_eV": 2.14, "below_conduction_band_eV": 0.01, "kind": "shallow donor"}], "formation_energy_with_fermi_level_at_valence_band_top_eV": {"+1": -0.67, "0": 1.47, "-1": 4.2}, "formation_energy_with_fermi_level_in_mid_gap_eV": 0.4, "growth_for_these_energies": {"chemical_potentials_from_elements_at_0_K_eV": {"F": -3.19, "O": -0.81}, "in_equilibrium_with": ["the phases into which the crystal would decompose, in its place", "elemental Hg", "solid MgO from the Materials Project", "solid MgHgO₂ (structure by analogy)", "solid MgF₂ from the Materials Project"]}}, "ground_state": {"method": "r²SCAN", "program": "our DFT code", "energy_above_hull_meV_per_atom": 171, "magnetic_order": "none"}, "notes_on_the_results": {"notes": ["Aligned by the mean electrostatic potential, HSE06's valence-band top lies 0.74 eV below r²SCAN's, and its conduction-band bottom 0.17 eV above r²SCAN's, whose gap is 1.23 eV with the supercell's settings. These values leave out spin–orbit coupling, which narrows the ground state's gap by 0.05 eV. Unless it is said below, a deep level stays put while those edges move, so its depth changes by that edge's shift.", "The level (+1/0) is shallow: no deeper state of its electron was found by a search that began in PBEsol, and a hydrogen-like model with a calculated band mass of 0.27 free-electron masses binds it by under 0.01 eV. No negative state was found to be stable in the gap (though the crossing (+1/−1) lies only 0.29 eV inside the conduction band).", "At a charge of +1, it has 4 Mg at 2.05 to 2.40 Å and 2 Hg at 2.53 Å, where O had 4 Mg at 2.07 to 2.21 Å and 2 Hg at 2.35 Å.", "At a charge of −1 it or the atoms near it can rearrange, but the best such structure that was found misses being stable by 0.59 eV where it comes nearest: it has 3 Mg at 1.95 to 2.01 Å, where O had 4 Mg at 2.07 to 2.21 Å and 2 Hg at 2.35 Å (of which 1 Mg is now 3.16 Å away and 2 Hg are now 2.59 Å away), and lies 0.8 Å off the site.", "By these energies the crystal can't form from O₂ at 1000 K and 1 bar (−1.10 eV for O), so, of the growths that its competing phases allow, the one that needs the least of that gas is taken, whether or not it is the best. These energies put the crystal 171 meV per atom above its competing phases of other formulas, so it is taken as level with them, which narrows the chemical potentials' range or fixes them.", "At a charge of −1 the extra electrons spread widely from each of the search's usual starting structures that settled in PBEsol, whose conduction band lies too low. So four distorted starting structures were relaxed again at a k-point where that band lies 0.81 eV higher. The lowest structure that kept those electrons localised was relaxed in r²SCAN at the usual k-point, and kept them there too.", "With the Fermi level less than 0.67 eV above the valence-band top its energy is below zero, so it would form until it had pushed the Fermi level back. No growth is in equilibrium with so unstable a crystal. Its own atoms' chemical potentials are on average 0.17 eV higher than those that are used, and one element's may be many times that, which would shift the formation energies, but not the levels."]}, "run_times": {"this_property": ["Our DFT code, r²SCAN single point (8 atoms, 120 k-points): 4 s on 4 vCPUs (AMD EPYC).", "Our DFT code, HSE06 single point with band energies (8 atoms, 225 k-points, bands at 4 k-points): 50 s on 16 vCPUs (AMD EPYC).", "Our DFT code, r²SCAN single point with band energies (8 atoms, 250 k-points, bands at 4 k-points): 4 s on 4 vCPUs (AMD EPYC).", "Our DFT code, r²SCAN DFPT Γ-point phonons, permittivity and Born charges with their ground state (8 atoms, 180 k-points, further k-points of its own for the field's response): 21 s on 16 vCPUs (AMD EPYC).", "pydefect, finite-size charge corrections, 15 runs: 2 s each on 4 vCPUs (AMD EPYC), summing to 30 s.", "Its runs, timed or not, include those on the perfect crystal, and any on an element, but not those behind its hull of competing phases."]}}